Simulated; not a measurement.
{"formula": "Al2Ge2O7", "space_group": "C2/c", "property": "lattice thermal conductivity", "of": {"temperature_K": 600}, "method": {"name": "the phonons' Boltzmann equation with three-phonon, four-phonon and isotope scattering, and wave-like tunnelling between branches, on forces from r²SCAN", "program": "The DFT code, phono3py 4.13 and FourPhonon 1.3, with our own scripts for the force constants", "known_error": "In our test of r²SCAN near 300 K on 44 crystals that are bonded in three dimensions, it lay typically 13% above single crystals' measured values and 50% above polycrystals', and one in ten was off by a factor of 2."}, "notes": ["The conductivity is a mean over directions, for the perfect lattice as it is at 0 K, whether or not that survives to this temperature.", "The force constants were fitted to the forces in 70 randomly displaced supercells, with Born charges found by perturbation theory with r²SCAN.", "The strongest bonds set the cubic forces' share, which says little of a loosely held atom.", "The carriers' medians are weighted by the heat that each mode carries, and that of the free path needn't be the product of the other two. These medians follow whichever modes still carry the heat, so more scattering can raise them.", "Branches are counted from the lowest at each wavevector.", "The phonons' mesh has 250 wavevectors, and a listed mode's share of the heat is that of all its equivalent wavevectors together. The modes nearest Γ also stand for the longer waves that the mesh misses, so their shares, and those of the lowest frequencies, depend on the mesh. The four-phonon rates are sampled at random, so the lifetime and share of a mode that is scattered mostly that way can be far off.", "Tunnelling between branches is in the conductivity, and is left out of the shares of the heat and of the medians. Tunnelling isn't calculated again for any figure in grains, with one isotope or without four-phonon scattering.", "The grains' walls are taken to scatter every phonon.", "Wavevectors q are in the reciprocal axes of the conventional cell.", "The remaining notes are on the crystal's structure and ground state.", "The gap in r²SCAN is typically 20 to 30% too narrow, by our tests."], "structure": {"cell": {"a": 7.159, "b": 7.742, "c": 9.716, "beta": 110.5}, "sites": [["Al", "8f", 0.1706, 0.0769, 0.4788], ["Ge", "8f", 0.2406, 0.2518, 0.7945], ["O", "4e", 0, 0.6657, 0.25], ["O", "8f", 0.1008, 0.0831, 0.1026], ["O", "8f", 0.2111, 0.2723, 0.3714], ["O", "8f", 0.2135, 0.4314, 0.1016]], "relaxed_in": "r²SCAN", "starting_structure": "a measured one from the Crystallography Open Database"}, "values": {"conductivity_W_per_m_K": 5.7, "conductivity_by_axis_W_per_m_K": {"a": 5.7, "b": 5.8, "c": 5.6}, "isotopically_pure_conductivity_W_per_m_K": 5.7, "conductivity_in_100_nm_grains_W_per_m_K": 4.1, "lattice_thermal_diffusivity_mm2_per_s": 1.8, "isochoric_heat_capacity_MJ_per_m3_K": 3.19, "heat_carriers": {"median_free_path_nm": 47, "median_speed_km_per_s": 3.6, "median_lifetime_ps": 11, "percent_of_heat_capacity_that_carries_half_the_heat": 0.43}, "frequency_below_which_heat_is_carried_cm-1": {"50%": 62, "90%": 257}, "percent_of_heat_by_frequency_cm-1": {"0 to 50": 32, "50 to 100": 41, "100 to 150": 8, "150 to 200": 6, "200 to 250": 3, "250 to 300": 3, "300 to 350": 2, "350 to 400": 1, "over 400": 5}, "percent_of_heat_by_branch": {"1": 31, "2": 28, "3": 15, "4": 2, "5": 2, "6": 1, "7 to 66": 22}, "modes_that_carry_the_most_heat": [{"branch": 3, "at": "q = (0, 0, 1/5)", "equivalent_wavevectors": 2, "frequency_cm-1": 56, "speed_km_per_s": 7.4, "lifetime_ps": 16, "percent_of_heat": 3.6}, {"branch": 1, "at": "q = (0, 0, 1/5)", "equivalent_wavevectors": 2, "frequency_cm-1": 29, "speed_km_per_s": 4.0, "lifetime_ps": 52, "percent_of_heat": 3.4}, {"branch": 2, "at": "q = (1/5, 0, 0)", "equivalent_wavevectors": 2, "frequency_cm-1": 39, "speed_km_per_s": 3.9, "lifetime_ps": 37, "percent_of_heat": 3.1}, {"branch": 2, "at": "q = (0, 1/5, 1/5)", "equivalent_wavevectors": 4, "frequency_cm-1": 49, "speed_km_per_s": 4.2, "lifetime_ps": 21, "percent_of_heat": 3.1}, {"branch": 1, "at": "q = (1/5, 0, −1/5)", "equivalent_wavevectors": 2, "frequency_cm-1": 40, "speed_km_per_s": 4.2, "lifetime_ps": 32, "percent_of_heat": 3.0}, {"branch": 3, "at": "q = (1/5, 0, 0)", "equivalent_wavevectors": 2, "frequency_cm-1": 60, "speed_km_per_s": 5.8, "lifetime_ps": 15, "percent_of_heat": 2.8}, {"branch": 1, "at": "q = (0, 1/5, 0)", "equivalent_wavevectors": 2, "frequency_cm-1": 35, "speed_km_per_s": 4.0, "lifetime_ps": 32, "percent_of_heat": 2.6}, {"branch": 1, "at": "q = (1/5, 1/5, 0)", "equivalent_wavevectors": 4, "frequency_cm-1": 48, "speed_km_per_s": 3.7, "lifetime_ps": 22, "percent_of_heat": 2.6}], "heat_capacity_weighted_anharmonic_linewidth_percent_of_frequency": 2.9, "cubic_forces_at_classical_thermal_displacements_percent_of_harmonic": 20, "four_phonon_percent_of_heat_carrying_phonons_scattering": 16, "tunnelling_percent_of_conductivity": 15}, "ground_state": {"method": "r²SCAN", "program": "dft", "energy_above_hull_meV_per_atom": 28, "magnetic_order": "none"}, "notes_on_the_results": {"notes": ["The conductivity would be 19% higher without four-phonon scattering, and unchanged in the relaxation-time approximation.", "Our own correction for the longest sound waves, which phono3py's mesh samples poorly, gives 16% of the conductivity.", "A separate calculation of its harmonic spectrum, by frozen waves, found no imaginary mode at its own wavevectors."]}, "run_times": {"this_property": ["Drawing of randomly displaced supercells: 2 s on 4 vCPUs (AMD EPYC).", "r²SCAN single point, 64 runs: from 8 s (88 atoms, 4 k-points) to 24 s (110 atoms, 2×2×2 k-mesh) on 16 vCPUs (AMD EPYC), summing to 14 min.", "r²SCAN single point, 10 runs: from 13 s to 17 s (both of those: 66 atoms, 4 k-points) on 4 vCPUs, summing to 2.5 min.", "r²SCAN DFPT permittivity and Born charges with their ground state (22 atoms, 45 k-points, 45-point k-mesh for the density and further k-points of its own for the field's response): 11 s on 16 vCPUs (AMD EPYC).", "phono3py and FourPhonon, phonon Boltzmann transport with three-phonon scattering and randomly sampled four-phonon processes, after a fit of force constants to given forces (22 atoms, 250 three-phonon q-points): 4.5 min on 16 vCPUs (AMD EPYC).", "Together these used 5.1 vCPU-hours."]}}